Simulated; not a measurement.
{"formula": "ZnScGaO4", "space_group": "Imma", "property": "lattice thermal conductivity", "of": {"temperature_K": 600}, "method": {"name": "the phonons' Boltzmann equation with three-phonon, four-phonon and isotope scattering, and wave-like tunnelling between branches, on forces from r²SCAN", "program": "The DFT code, phono3py 4.13 and FourPhonon 1.3, with our own scripts for the force constants", "known_error": "In our test of r²SCAN near 300 K on 7 crystals with such strongly damped phonons, it was typically a factor of 1.4 from the measured value, and mostly too low."}, "notes": ["The crystal is taken as perfectly ordered, and any mixing of its elements on one kind of site, as in a solid solution, would usually lower the conductivity, and greatly if their masses differ widely.", "The conductivity is a mean over directions, for the perfect lattice as it is at 0 K, whether or not that survives to this temperature.", "The force constants were fitted to the forces in 100 randomly displaced supercells, with Born charges found by perturbation theory with r²SCAN.", "The strongest bonds set the cubic forces' share, which says little of a loosely held atom.", "The carriers' medians are weighted by the heat that each mode carries, and that of the free path needn't be the product of the other two. These medians follow whichever modes still carry the heat, so more scattering can raise them.", "Branches are counted from the lowest at each wavevector.", "The phonons' mesh has 630 wavevectors, and a listed mode's share of the heat is that of all its equivalent wavevectors together. The modes nearest Γ also stand for the longer waves that the mesh misses, so their shares, and those of the lowest frequencies, depend on the mesh.", "Tunnelling between branches is in the conductivity, and is left out of the shares of the heat and of the medians.", "An element's sites are numbered in the order in which the structure lists them.", "Wavevectors q are in the reciprocal axes of the conventional cell.", "The remaining notes are on the crystal's structure and ground state.", "The gap in r²SCAN is typically 20 to 30% too narrow, by our tests."], "caution": "Some of these results are doubtful; see the notes after them.", "values": {"conductivity_W_per_m_K": 6.2, "conductivity_by_axis_W_per_m_K": {"a": 6.3, "b": 6.4, "c": 6.1}, "isotopically_pure_conductivity_W_per_m_K": 6.3, "conductivity_in_100_nm_grains_W_per_m_K": 4.2, "conductivity_by_axis_within_one_100_nm_grain_W_per_m_K": {"a": 4.1, "b": 4.5, "c": 3.9}, "frequency_below_which_heat_is_carried_in_100_nm_grains_cm-1": {"50%": 85, "90%": 254}, "percent_of_heat_by_the_lowest_three_branches_in_100_nm_grains": 75, "lattice_thermal_diffusivity_mm2_per_s": 1.8, "isochoric_heat_capacity_MJ_per_m3_K": 3.47, "heat_carriers": {"median_free_path_nm": 43, "median_speed_km_per_s": 3.7, "median_lifetime_ps": 9.4, "percent_of_heat_capacity_that_carries_half_the_heat": 0.36}, "frequency_below_which_heat_is_carried_cm-1": {"50%": 67, "90%": 201}, "percent_of_heat_by_frequency_cm-1": {"0 to 50": 32, "50 to 100": 45, "100 to 150": 9, "150 to 200": 3, "200 to 250": 4, "250 to 300": 2, "over 300": 4}, "percent_of_heat_by_branch": {"1": 25, "2": 38, "3": 21, "4": 1, "5": 1, "6": 1, "7 to 42": 13}, "modes_that_carry_the_most_heat": [{"branch": 2, "at": "q = (1/9, 0, 0)", "equivalent_wavevectors": 2, "frequency_cm-1": 27, "speed_km_per_s": 4.3, "lifetime_ps": 110, "percent_of_heat": 4.4}, {"branch": 2, "at": "q = (0, 1/7, 0)", "equivalent_wavevectors": 2, "frequency_cm-1": 34, "speed_km_per_s": 4.3, "lifetime_ps": 65, "percent_of_heat": 3.7}, {"branch": 3, "at": "q = (1/9, 0, 1/5)", "equivalent_wavevectors": 4, "frequency_cm-1": 74, "speed_km_per_s": 7.1, "lifetime_ps": 13, "percent_of_heat": 3.3}, {"branch": 2, "at": "q = (0, 0, 1/5)", "equivalent_wavevectors": 2, "frequency_cm-1": 33, "speed_km_per_s": 4.1, "lifetime_ps": 59, "percent_of_heat": 3.1}, {"branch": 3, "at": "q = (1/9, 0, 0)", "equivalent_wavevectors": 2, "frequency_cm-1": 46, "speed_km_per_s": 7.3, "lifetime_ps": 26, "percent_of_heat": 3.1}, {"branch": 1, "at": "q = (0, 0, 1/5)", "equivalent_wavevectors": 2, "frequency_cm-1": 33, "speed_km_per_s": 4.0, "lifetime_ps": 59, "percent_of_heat": 3.0}, {"branch": 2, "at": "q = (1/9, 1/7, 0)", "equivalent_wavevectors": 4, "frequency_cm-1": 42, "speed_km_per_s": 4.0, "lifetime_ps": 37, "percent_of_heat": 3.0}, {"branch": 2, "at": "q = (1/9, 1/7, 1/5)", "equivalent_wavevectors": 8, "frequency_cm-1": 54, "speed_km_per_s": 4.1, "lifetime_ps": 19, "percent_of_heat": 2.8}], "heat_capacity_weighted_anharmonic_linewidth_percent_of_frequency": 5.1, "cubic_forces_at_classical_thermal_displacements_percent_of_harmonic": 23, "four_phonon_percent_of_heat_carrying_phonons_scattering": 9, "tunnelling_percent_of_conductivity": 12}, "structure": {"cell": {"a": 5.967, "b": 6.118, "c": 8.51}, "sites": [["Zn", "4e", 0, 0.25, 0.6225], ["Sc", "4a", 0, 0, 0], ["Ga", "4c", 0.25, 0.25, 0.25], ["O", "8h", 0, 0.0276, 0.2472], ["O", "8i", 0.2352, 0.25, 0.0148]], "relaxed_in": "r²SCAN", "starting_structure": "a calculated one from the Alexandria database"}, "ground_state": {"method": "r²SCAN", "program": "dft", "energy_above_hull_meV_per_atom": 54, "magnetic_order": "none"}, "notes_on_the_results": {"notes": ["The conductivity would be 9% higher without four-phonon scattering, and unchanged in the relaxation-time approximation.", "Our own correction for the longest sound waves, which phono3py's mesh samples poorly, gives 16% of the conductivity.", "The grains' walls are taken to scatter every phonon. The conductivity in grains includes 0.73 W/(m K) of tunnelling, which was calculated again with the walls' scattering added to the modes' widths. The values by axis within one grain include tunnelling.", "Tunnelling isn't calculated again for the mean values without four-phonon scattering and with one isotope of each element, but is held at 0.73 W/(m K).", "By the fitted force constants, the lowest optical mode at Γ is 115 cm⁻¹, with 57% of its kinetic energy on Ga and 34% on Sc; and the lowest mode of the waves that double the cell, at q = (1/2, 0, 1/2), is 90 cm⁻¹, with 32% of its kinetic energy on Sc, 25% on Zn, 22% on Ga and 21% on O (11% on O2 and 10% on O1). A mode can be low because its atoms are heavy, so these shares needn't show which atom is held most loosely.", "At 600 K its phonons are strongly damped. Heat then also shifts their frequencies, which is left out, and can change the value by a third or more.", "A separate calculation of its harmonic spectrum, by frozen waves, found no imaginary mode at its own wavevectors."]}, "run_times": {"this_property": ["Drawing of randomly displaced supercells: 2 s on 4 vCPUs (AMD EPYC).", "r²SCAN single point, 78 runs: from 10 s (42 atoms, 4 k-points) to 39 s (70 atoms, 4 k-points) on 4 vCPUs (Intel Xeon), summing to 30 min.", "r²SCAN single point, 26 runs: from 8 s (56 atoms, 2×2×2 k-mesh) to 29 s (70 atoms, 2×2×2 k-mesh) on 16 vCPUs, summing to 6.4 min.", "r²SCAN DFPT permittivity and Born charges with their ground state (14 atoms, 4×4×4 k-mesh, further k-points of its own for the field's response): 18 s on 16 vCPUs (Intel Xeon).", "phono3py and FourPhonon, phonon Boltzmann transport with three-phonon scattering and randomly sampled four-phonon processes, after a fit of force constants to given forces (14 atoms, 630 three-phonon q-points): 5.5 min on 16 vCPUs (AMD EPYC).", "Together these used 5.3 vCPU-hours."]}}